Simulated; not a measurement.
{"material": "amorphous Sc₂O₃", "defect": "interstitial C", "method": "These results are calculated by density functional theory, in the hybrid HSE06 unless a key names another functional. The film is modelled by 6 periodic cells, with no surface, which were chosen from 11 for a low energy and a wide gap. First the learned potential PET-MAD-S 1.6 quenched them from the melt at about 300 K/ps, with springs to keep hot anions from pairing. r²SCAN then aged each by keeping whichever of over 100 local disturbances lowered it, and r²SCAN+rVV10 relaxed it to zero stress. Plain r²SCAN then relaxed its atoms once more. Each site is a random hollow of a cell. The film only relaxes about the defect, and isn't melted or annealed with it, so an impurity that was there during growth may be bonded otherwise. The search can move the defect by a bond or more, and to another place at each charge. Our plane-wave PAW DFT code relaxed each charge at fixed volume and spin, first in r²SCAN (500 eV) from distorted starts and from the neighbouring charges' structures, and then in HSE06 (450 eV) from the best of those, at Γ. Spin–orbit coupling and zero-point motion are left out. Charged cells have Kumagai and Oba's correction, and vertical levels that of Gake et al., both in our own code, with the film's dielectric constants from perturbation theory in r²SCAN, at Γ in one to three of its cells.", "known_error": "In our tests, mostly on vacancies, H and main-group guests in oxides and nitrides, a site's thermodynamic level in HSE06 moved by 0.05 eV in VASP at the same structures (root mean square), by 0.2 in a cell four times as large, and by 0.2 with 60% more starts, which moved a mean of six sites by 0.1. Most hardly moved, and a few by 1 eV or more. Those starts moved HSE06's vertical levels by 0.4 eV, and formation energies in both HSE06 and r²SCAN by 0.2, apart from two sites in Si₃N₄. Where we compared them, HSE06's gaps of such cells lay from about 1.5 eV under measured ones (SiO₂ and AlN) to about 1 over (Nb₂O₅), so whether a level near an edge is in a real film's gap isn't settled.", "check_against_measurements": "In HSE06, eleven vertical levels in amorphous oxides were 0.9 eV from measured absorption, photoemission and detrapping energies (root mean square), which misses our bar of 0.6, though an absorption also has the attraction that these leave out. The error in a change was 1.2 eV, against 2.1 for predicting none. HSE06's thermodynamic levels in two silicate glasses failed against redox potentials in melts: under 80% of pairs were in order, and changes were worse than predicting none. A melt compensates each charge and these cells don't, and the errors follow the defect's charge, by about 1 eV for each unit.", "definitions": "A level is the Fermi level at which two relaxed charges are equal in energy, whatever barrier lies between them. A vertical level keeps the atoms of its first charge, and has no attraction between electron and hole. Each method's edges are its own highest filled and lowest empty levels of the same cell with nothing added. They can be tail states, and they and the film's own traps can lie on the miscoordinated atoms that a fast quench leaves. U is the level at which a charge gains an electron less that at which it loses one. It is given only at sites where every carrier is on or beside the defect, and the spin on the C changes in both steps with no bond between anions made or broken, so its mean needn't be the difference of the mean levels. A carrier counts as spread if under about half of it lies in a sphere of 15 atoms' volume. So small a cell can't hold a shallow, hydrogen-like state. A state with no unpaired electron is spin-restricted. Each method has its own state of each charge, which is the lowest that it found, except that one with a spread carrier has to be 0.7 eV lower to count, and one with a carrier trapped elsewhere 0.5 eV. Charges that weren't tried can be lower, as the film itself can trap further carriers. A bond is any contact within 0.45 Å of the covalent radii's sum that no third atom bridges at over 80°. Formation energies have the Fermi level at the method's own valence edge, and exchange atoms with graphite. They leave out what the glass itself gained, where undoing the defect shows a gain. If the C held all the change, its formal valence would be the charge. An atom's spin or share is that in its Voronoi cell.", "charges_tried": ["+4", "+3", "+2", "+1", "0", "−1", "−2", "−3", "−4"], "site": "1 of 6", "place_angstrom": [10.18, 5.04, 5.48], "the_host_cells_atoms_by_number_of_bonds_in_r2scan": {"O": {"3": 4, "4": 51, "5": 8}, "Sc": {"5": 5, "6": 28, "7": 9}}, "structure_before_relaxing_made_from_the_r2scan_host": {"lattice_angstrom": [[10.587, -0.174, -0.213], [-0.176, 10.63, -0.289], [-0.214, -0.291, 10.99]], "positions_angstrom": {"O1": [7.48, 3.01, 3.2], "O2": [3.32, 0.96, 7.5], "O3": [-0.55, 3.0, 2.89], "O4": [5.88, 6.0, 7.72], "O5": [9.11, 4.94, 4.16], "O6": [10.63, 7.21, -0.68], "O7": [1.96, 3.74, 3.18], "O8": [6.01, 0.62, 4.4], "O9": [0.87, 6.06, 4.44], "O10": [5.99, 0.37, 7.21], "O11": [0.23, 1.88, 7.98], "O12": [7.01, 1.21, 1.12], "O13": [8.42, 7.66, 8.18], "O14": [2.43, 4.16, 0.59], "O15": [3.97, 6.04, 3.98], "O16": [9.09, 2.67, 5.72], "O17": [1.48, 0.94, 2.59], "O18": [4.4, 0.67, 1.98], "O19": [3.49, 9.2, 10.51], "O20": [4.55, 3.31, 3.71], "O21": [0.5, -0.66, 5.64], "O22": [2.6, 6.56, 9.96], "O23": [5.33, 4.01, 9.64], "O24": [2.89, 8.97, 2.22], "O25": [9.31, 7.38, 5.75], "O26": [5.19, 6.77, 10.14], "O27": [-0.22, 4.79, 1.1], "O28": [3.44, 3.02, 5.84], "O29": [7.9, 5.2, 9.62], "O30": [2.44, 8.06, 5.37], "O31": [6.29, 8.31, 6.71], "O32": [7.9, 6.44, 2.11], "O33": [9.21, 9.9, 1.28], "O34": [9.3, -0.58, 9.27], "O35": [10.46, 4.31, 9.16], "O36": [2.51, 6.45, 1.64], "O37": [7.63, 8.29, 3.86], "O38": [5.74, 8.94, 1.67], "O39": [5.2, 6.13, 1.6], "O40": [1.0, 9.9, 7.99], "O41": [2.87, 3.74, 8.76], "O42": [10.04, 1.95, 0.08], "O43": [3.47, 8.77, 7.67], "O44": [2.17, 1.66, -0.06], "O45": [3.41, 0.31, 4.92], "O46": [8.41, 10.31, 6.4], "O47": [7.67, 4.02, 0.64], "O48": [0.85, 4.42, 6.59], "O49": [7.68, 2.36, 9.05], "O50": [4.76, 1.13, 10.14], "O51": [6.19, 9.74, 9.3], "O52": [3.43, 5.86, 6.79], "O53": [4.94, 3.3, 1.1], "O54": [5.1, 8.5, 4.46], "O55": [0.17, 8.19, 3.0], "O56": [0.59, 7.31, 7.88], "O57": [0.76, 9.56, 10.6], "O58": [7.57, 7.7, 10.86], "O59": [9.23, 0.4, 3.84], "O60": [1.06, 2.11, 5.28], "O61": [6.05, 3.31, 6.33], "O62": [6.46, 5.66, 4.92], "O63": [8.41, 4.9, 7.05], "Sc64": [0.43, 0.69, 9.72], "Sc65": [6.79, 9.69, 5.19], "Sc66": [2.12, 2.69, 7.25], "Sc67": [1.84, 8.38, 9.21], "Sc68": [9.62, 8.96, -0.51], "Sc69": [0.35, 4.0, 4.53], "Sc70": [4.34, 7.64, 6.19], "Sc71": [6.87, 6.0, 0.25], "Sc72": [2.42, 10.6, 0.84], "Sc73": [9.07, 3.46, 10.37], "Sc74": [7.63, 3.8, 5.05], "Sc75": [2.07, 7.37, 3.38], "Sc76": [7.68, 0.33, 8.44], "Sc77": [1.48, 6.38, 6.34], "Sc78": [4.59, -0.18, 8.61], "Sc79": [3.7, 4.7, 2.22], "Sc80": [9.48, 6.92, 3.88], "Sc81": [7.75, 8.57, 1.82], "Sc82": [3.38, 2.72, 10.42], "Sc83": [9.91, 3.48, 7.35], "Sc84": [4.92, 1.54, 5.99], "Sc85": [3.99, 7.6, 0.64], "Sc86": [2.63, 2.05, 4.07], "Sc87": [4.37, 9.93, 3.23], "Sc88": [5.88, 6.88, 3.39], "Sc89": [9.96, 0.89, 5.66], "Sc90": [6.76, 4.19, 8.17], "Sc91": [5.75, 2.14, 2.66], "Sc92": [8.86, 1.32, 2.06], "Sc93": [9.84, 8.84, 7.05], "Sc94": [1.0, 2.92, 1.47], "Sc95": [9.56, 6.1, 8.72], "Sc96": [1.3, 5.83, 0.1], "Sc97": [4.56, 4.62, 5.35], "Sc98": [8.75, 4.43, 2.25], "Sc99": [5.46, 10.43, 0.2], "Sc100": [2.15, 9.95, 6.21], "Sc101": [6.19, 2.47, 10.73], "Sc102": [4.03, 5.48, 8.83], "Sc103": [7.51, 6.69, 6.39], "Sc104": [6.52, 7.75, 8.96], "Sc105": [0.09, 10.14, 3.21], "C106": [10.18, 5.04, 5.48]}}, "gap_in_hse06_ev": 5.59, "gap_in_r2scan_ev": 4.3, "levels": [{"charges": "+4/+3", "above_valence_edge_in_hse06_ev": 3.61, "below_conduction_edge_in_hse06_ev": 1.98, "above_valence_edge_in_r2scan_ev": 2.74}, {"charges": "+3/+2", "above_valence_edge_in_hse06_ev": 2.74, "below_conduction_edge_in_hse06_ev": 2.85, "above_valence_edge_in_r2scan_ev": 1.92}, {"charges": "+2/+1", "above_valence_edge_in_hse06_ev": 3.95, "below_conduction_edge_in_hse06_ev": 1.64, "above_valence_edge_in_r2scan_ev": 3.09}, {"charges": "+1/0", "above_valence_edge_in_hse06_ev": 3.54, "below_conduction_edge_in_hse06_ev": 2.05, "above_valence_edge_in_r2scan_ev": 2.55}, {"charges": "0/−1", "above_valence_edge_in_hse06_ev": 3.94, "below_conduction_edge_in_hse06_ev": 1.65, "above_valence_edge_in_r2scan_ev": 3.07}, {"charges": "−1/−2", "above_valence_edge_in_hse06_ev": 4.23, "below_conduction_edge_in_hse06_ev": 1.36, "above_valence_edge_in_r2scan_ev": 3.46}, {"charges": "−2/−3", "above_valence_edge_in_hse06_ev": 4.87, "below_conduction_edge_in_hse06_ev": 0.72, "above_valence_edge_in_r2scan_ev": 4.11}, {"charges": "−3/−4", "above_valence_edge_in_hse06_ev": 4.02, "below_conduction_edge_in_hse06_ev": 1.57, "above_valence_edge_in_r2scan_ev": 3.23}, {"charges": "+4/+2", "above_valence_edge_in_hse06_ev": 3.17, "below_conduction_edge_in_hse06_ev": 2.42, "above_valence_edge_in_r2scan_ev": 2.33}, {"charges": "+2/0", "above_valence_edge_in_hse06_ev": 3.74, "below_conduction_edge_in_hse06_ev": 1.85, "above_valence_edge_in_r2scan_ev": 2.82}, {"charges": "−2/−4", "above_valence_edge_in_hse06_ev": 4.44, "below_conduction_edge_in_hse06_ev": 1.15, "above_valence_edge_in_r2scan_ev": 3.67}], "vertical_levels": [{"from_charge": "+3", "to_charge": "+4", "above_valence_edge_in_hse06_ev": 1.26, "below_conduction_edge_in_hse06_ev": 4.33}, {"from_charge": "+3", "to_charge": "+2", "above_valence_edge_in_hse06_ev": 4.97, "below_conduction_edge_in_hse06_ev": 0.62}, {"from_charge": "+2", "to_charge": "+3", "above_valence_edge_in_hse06_ev": -0.16, "below_conduction_edge_in_hse06_ev": 5.74, "notes_on_hse06": ["Here it lies within the valence band."]}, {"from_charge": "+2", "to_charge": "+1", "above_valence_edge_in_hse06_ev": 5.25, "below_conduction_edge_in_hse06_ev": 0.34}, {"from_charge": "+1", "to_charge": "+2", "above_valence_edge_in_hse06_ev": 2.42, "below_conduction_edge_in_hse06_ev": 3.17}, {"from_charge": "+1", "to_charge": "0", "above_valence_edge_in_hse06_ev": 5.44, "below_conduction_edge_in_hse06_ev": 0.15}, {"from_charge": "0", "to_charge": "+1", "above_valence_edge_in_hse06_ev": 1.91, "below_conduction_edge_in_hse06_ev": 3.68}, {"from_charge": "0", "to_charge": "−1", "above_valence_edge_in_hse06_ev": 5.06, "below_conduction_edge_in_hse06_ev": 0.53}, {"from_charge": "−1", "to_charge": "0", "above_valence_edge_in_hse06_ev": 2.67, "below_conduction_edge_in_hse06_ev": 2.92}, {"from_charge": "−1", "to_charge": "−2", "above_valence_edge_in_hse06_ev": 5.64, "below_conduction_edge_in_hse06_ev": -0.05, "notes_on_hse06": ["Here it lies within the conduction band."]}, {"from_charge": "−2", "to_charge": "−1", "above_valence_edge_in_hse06_ev": 2.8, "below_conduction_edge_in_hse06_ev": 2.79}, {"from_charge": "−3", "to_charge": "−2", "above_valence_edge_in_hse06_ev": 2.57, "below_conduction_edge_in_hse06_ev": 3.02}, {"from_charge": "−3", "to_charge": "−4", "above_valence_edge_in_hse06_ev": 4.99, "below_conduction_edge_in_hse06_ev": 0.6}, {"from_charge": "−4", "to_charge": "−3", "above_valence_edge_in_hse06_ev": 3.13, "below_conduction_edge_in_hse06_ev": 2.46}], "u_by_charge_in_hse06_ev": {"+3": -0.87, "+2": 1.21, "+1": -0.41, "0": 0.4, "−1": 0.29, "−2": 0.64, "−3": -0.85}, "gained_by_the_glass_itself_in_hse06_ev": 0.02, "states_in_hse06": [{"charge": "+4", "unpaired_electrons": 0, "lowest_of_the_charges_tried_at_fermi_levels": "below 3.17 eV", "formation_energy_in_r2scan_ev": -5.43, "correction_included_in_hse06_ev": 1.47, "bonds_of_the_added_C": "O at 1.26, O at 1.28, O at 1.28 Å", "unpaired_electrons_tried_in_either_method": [0], "starts": {"HSE06": 1, "r²SCAN": 10}, "largest_force_ev_per_angstrom": 0.013, "relaxed_positions_of_atoms_that_moved_over_0.15_angstrom": {"O1": [7.41, 3.28, 3.28], "O5": [9.19, 5.08, 4.26], "O6": [10.77, 7.34, -0.79], "O7": [1.89, 3.87, 3.28], "O8": [5.84, 0.7, 4.5], "O9": [0.54, 6.19, 4.56], "O13": [8.4, 7.58, 7.92], "O16": [9.2, 2.7, 5.61], "O17": [1.66, 1.25, 2.51], "O21": [0.43, -0.79, 5.94], "O24": [2.61, 9.29, 2.43], "O25": [9.35, 7.05, 5.24], "O32": [7.62, 6.37, 2.02], "O33": [8.88, 9.79, 1.25], "O36": [2.45, 6.64, 1.63], "O37": [7.45, 8.54, 3.75], "O38": [5.56, 8.88, 1.57], "O40": [1.02, 9.88, 8.17], "O45": [3.13, 0.25, 4.85], "O46": [8.39, 10.16, 6.25], "O55": [0.27, 8.56, 3.22], "O57": [0.7, 9.69, 10.73], "O58": [7.65, 7.56, 10.68], "O59": [9.73, 0.26, 3.82], "O60": [1.13, 1.95, 5.21], "Sc65": [6.54, 9.7, 5.3], "Sc67": [1.69, 8.33, 9.4], "Sc69": [0.31, 3.68, 4.54], "Sc71": [6.73, 5.81, 0.16], "Sc72": [2.46, 10.77, 0.76], "Sc75": [2.0, 7.53, 3.35], "Sc77": [1.56, 6.35, 6.48], "Sc80": [9.36, 8.96, 4.06], "Sc81": [7.54, 8.39, 1.62], "Sc86": [2.83, 2.26, 4.03], "Sc92": [9.02, 1.15, 1.96], "Sc93": [9.87, 8.9, 7.24], "Sc100": [2.16, 9.87, 6.42], "Sc103": [7.37, 6.61, 6.4], "Sc105": [1.12, 10.44, 3.54], "C106": [9.88, 6.09, 4.61]}}, {"charge": "+3", "unpaired_electrons": 1, "carriers": "on or beside the defect", "formation_energy_in_r2scan_ev": -2.69, "correction_included_in_hse06_ev": 0.81, "bonds_of_the_added_C": "O at 1.35, O at 1.36, O at 1.36 Å", "atoms_with_most_spin": [{"atom": "C106", "spin": 0.57}, {"atom": "O25", "spin": 0.11, "from_the_added_atom_angstrom": 1.4, "bonds": "C at 1.36, Sc at 2.16, Sc at 2.24, Sc at 2.61 Å"}], "unpaired_electrons_tried_in_either_method": [1], "starts": {"HSE06": 1, "r²SCAN": 16}, "largest_force_ev_per_angstrom": 0.017, "relaxed_positions_of_atoms_that_moved_over_0.15_angstrom": {"O1": [7.38, 3.3, 3.29], "O5": [9.17, 5.08, 4.27], "O6": [10.76, 7.32, -0.79], "O7": [1.88, 3.88, 3.28], "O8": [5.85, 0.7, 4.48], "O9": [0.58, 6.19, 4.54], "O13": [8.4, 7.58, 7.97], "O17": [1.66, 1.25, 2.5], "O21": [0.44, -0.8, 5.92], "O24": [2.64, 9.27, 2.39], "O25": [9.38, 7.07, 5.39], "O32": [7.59, 6.39, 2.02], "O33": [8.87, 9.81, 1.18], "O36": [2.45, 6.62, 1.62], "O37": [7.46, 8.54, 3.74], "O38": [5.57, 8.89, 1.56], "O40": [1.03, 9.87, 8.15], "O45": [3.11, 0.25, 4.83], "O46": [8.39, 10.17, 6.27], "O55": [0.31, 8.57, 3.15], "O57": [0.7, 9.66, 10.72], "O58": [7.62, 7.55, 10.68], "O59": [9.73, 0.18, 3.79], "O60": [1.1, 1.98, 5.21], "Sc65": [6.56, 9.7, 5.28], "Sc67": [1.68, 8.32, 9.39], "Sc69": [0.29, 3.78, 4.56], "Sc71": [6.74, 5.83, 0.16], "Sc72": [2.46, 10.75, 0.75], "Sc80": [9.41, 8.79, 4.08], "Sc81": [7.54, 8.41, 1.62], "Sc86": [2.79, 2.26, 4.04], "Sc92": [9.03, 1.14, 1.97], "Sc93": [9.88, 8.88, 7.21], "Sc98": [8.7, 4.58, 2.26], "Sc100": [2.17, 9.87, 6.41], "Sc105": [1.1, 10.42, 3.51], "C106": [9.83, 6.25, 4.41]}}, {"charge": "+2", "unpaired_electrons": 0, "carriers": "on or beside the defect", "lowest_of_the_charges_tried_at_fermi_levels": "above 3.17 eV and below 3.74 eV", "formation_energy_in_r2scan_ev": -0.78, "correction_included_in_hse06_ev": 0.41, "bonds_of_the_added_C": "O at 1.30, O at 1.31, Sc at 2.34 Å", "unpaired_electrons_tried_in_either_method": [0, 2], "starts": {"HSE06": 2, "r²SCAN": 33}, "largest_force_ev_per_angstrom": 0.013, "relaxed_positions_of_atoms_that_moved_over_0.15_angstrom": {"O1": [7.37, 3.38, 3.32], "O5": [9.35, 5.1, 4.21], "O6": [10.74, 7.27, -0.79], "O8": [5.85, 0.7, 4.51], "O9": [0.73, 6.09, 4.36], "O16": [9.2, 2.71, 5.59], "O17": [1.64, 1.18, 2.43], "O21": [0.4, -0.78, 5.88], "O24": [2.99, 9.0, 2.09], "O25": [9.14, 7.57, 5.78], "O32": [7.61, 6.39, 2.06], "O33": [8.92, 9.8, 1.08], "O37": [7.5, 8.55, 3.73], "O44": [2.22, 1.67, -0.21], "O45": [3.05, 0.11, 4.7], "O48": [0.92, 4.31, 6.49], "O55": [0.53, 8.68, 3.13], "O58": [7.55, 7.51, 10.76], "O59": [9.61, 0.18, 3.77], "O60": [1.11, 1.87, 5.13], "Sc65": [6.62, 9.7, 5.29], "Sc67": [1.68, 8.29, 9.32], "Sc69": [0.34, 3.66, 4.51], "Sc71": [6.74, 5.89, 0.2], "Sc74": [7.65, 3.91, 5.16], "Sc75": [2.16, 7.56, 3.33], "Sc80": [9.5, 8.44, 4.09], "Sc81": [7.58, 8.46, 1.65], "Sc84": [4.98, 1.58, 6.14], "Sc86": [2.86, 2.16, 3.97], "Sc91": [5.83, 2.29, 2.65], "Sc92": [9.04, 1.11, 1.91], "Sc100": [2.14, 9.82, 6.35], "Sc105": [0.88, 10.56, 3.58], "C106": [10.06, 6.18, 3.99]}}, {"charge": "+1", "unpaired_electrons": 1, "carriers": "on or beside the defect", "formation_energy_in_r2scan_ev": 2.32, "correction_included_in_hse06_ev": 0.12, "bonds_of_the_added_C": "O at 1.38, O at 1.38, Sc at 2.28 Å", "atoms_with_most_spin": [{"atom": "C106", "spin": 0.55}, {"atom": "Sc98", "spin": 0.11, "from_the_added_atom_angstrom": 2.4, "bonds": "O at 2.01, O at 2.13, O at 2.16, O at 2.16, O at 2.18, O at 2.19 Å"}, {"atom": "O9", "spin": 0.1, "from_the_added_atom_angstrom": 1.4, "bonds": "C at 1.38, Sc at 2.14, Sc at 2.24, Sc at 2.35 Å"}], "other_minima": [{"uncorrected_energy_over_this_in_hse06_ev": 0.12, "unpaired_electrons": 1}], "unpaired_electrons_tried_in_either_method": [1], "starts": {"HSE06": 2, "r²SCAN": 33}, "largest_force_ev_per_angstrom": 0.011, "relaxed_positions_of_atoms_that_moved_over_0.15_angstrom": {"O1": [7.38, 3.36, 3.32], "O5": [9.32, 5.01, 4.33], "O6": [10.75, 7.27, -0.81], "O8": [5.83, 0.69, 4.52], "O17": [1.62, 1.16, 2.43], "O21": [0.37, -0.81, 5.86], "O24": [2.98, 8.98, 2.08], "O25": [9.08, 7.57, 5.82], "O32": [7.58, 6.44, 2.09], "O33": [8.92, 9.84, 1.06], "O37": [7.51, 8.58, 3.74], "O44": [2.24, 1.65, -0.22], "O45": [3.01, 0.09, 4.7], "O48": [0.92, 4.29, 6.53], "O55": [0.52, 8.66, 3.11], "O58": [7.55, 7.52, 10.79], "O59": [9.6, 0.25, 3.75], "O60": [1.1, 1.88, 5.15], "Sc65": [6.62, 9.68, 5.31], "Sc67": [1.66, 8.27, 9.3], "Sc69": [0.35, 3.7, 4.53], "Sc74": [7.68, 3.91, 5.14], "Sc78": [4.51, -0.27, 8.72], "Sc80": [9.5, 8.27, 4.08], "Sc81": [7.58, 8.51, 1.67], "Sc84": [4.99, 1.59, 6.16], "Sc86": [2.85, 2.13, 3.99], "Sc91": [5.84, 2.27, 2.7], "Sc92": [9.04, 1.16, 1.92], "Sc98": [8.8, 4.67, 2.3], "Sc100": [2.12, 9.82, 6.34], "Sc105": [0.83, 10.54, 3.57], "C106": [10.05, 6.07, 3.83]}}, {"charge": "0", "unpaired_electrons": 0, "carriers": "on or beside the defect", "lowest_of_the_charges_tried_at_fermi_levels": "above 3.74 eV and below 3.94 eV", "formation_energy_in_r2scan_ev": 4.86, "bonds_of_the_added_C": "O at 1.28, Sc at 2.29, Sc at 2.34, Sc at 2.54 Å", "other_minima": [{"uncorrected_energy_over_this_in_hse06_ev": 0.46, "unpaired_electrons": 0}], "unpaired_electrons_tried_in_either_method": [0, 2], "starts": {"HSE06": 2, "r²SCAN": 38}, "largest_force_ev_per_angstrom": 0.018, "relaxed_positions_of_atoms_that_moved_over_0.15_angstrom": {"O3": [-0.56, 3.05, 2.73], "O5": [9.1, 4.81, 4.28], "O6": [10.74, 7.31, -0.77], "O16": [8.82, 2.49, 6.03], "O27": [-0.39, 5.03, 1.02], "O36": [2.73, 6.48, 1.6], "O42": [10.22, 2.09, -0.11], "Sc80": [9.56, 6.8, 3.78], "Sc92": [8.72, 1.37, 2.3], "Sc94": [1.1, 2.71, 1.44], "Sc96": [1.4, 5.94, 0.16], "C106": [10.55, 5.67, 1.73]}}, {"charge": "−1", "unpaired_electrons": 1, "carriers": "on or beside the defect", "lowest_of_the_charges_tried_at_fermi_levels": "above 3.94 eV and below 4.23 eV", "formation_energy_in_r2scan_ev": 7.93, "correction_included_in_hse06_ev": -0.02, "bonds_of_the_added_C": "O at 1.39, Sc at 2.25, Sc at 2.28, Sc at 2.51, Sc at 2.68, Sc at 2.85 Å", "atoms_with_most_spin": [{"atom": "C106", "spin": 0.67}, {"atom": "O27", "spin": 0.11, "from_the_added_atom_angstrom": 1.4, "bonds": "C at 1.39, Sc at 2.05, Sc at 2.12, Sc at 2.17, Sc at 2.60 Å"}], "unpaired_electrons_tried_in_either_method": [1, 3], "starts": {"HSE06": 1, "r²SCAN": 45}, "largest_force_ev_per_angstrom": 0.031, "relaxed_positions_of_atoms_that_moved_over_0.15_angstrom": {"O3": [-0.56, 2.97, 2.74], "O5": [9.09, 4.8, 4.29], "O6": [10.75, 7.33, -0.76], "O16": [8.75, 2.46, 6.09], "O27": [-0.34, 4.92, 1.01], "O36": [2.76, 6.51, 1.61], "O42": [10.22, 2.06, -0.16], "O55": [0.19, 8.31, 3.1], "O59": [9.17, 0.4, 3.99], "O60": [0.93, 2.18, 5.17], "Sc67": [1.72, 8.32, 9.28], "Sc69": [0.43, 4.14, 4.3], "Sc80": [9.57, 6.79, 3.75], "Sc92": [8.7, 1.35, 2.33], "Sc94": [1.07, 2.77, 1.4], "Sc96": [1.36, 5.94, 0.27], "C106": [10.65, 5.48, 1.91]}}, {"charge": "−2", "unpaired_electrons": 0, "carriers": "on or beside the defect", "lowest_of_the_charges_tried_at_fermi_levels": "above 4.23 eV and below 4.44 eV", "formation_energy_in_r2scan_ev": 11.39, "correction_included_in_hse06_ev": 0.18, "bonds_of_the_added_C": "O at 1.39, Sc at 1.98, Sc at 2.12, Sc at 2.12, Sc at 2.20 Å", "unpaired_electrons_tried_in_either_method": [0, 2], "starts": {"HSE06": 1, "r²SCAN": 35}, "largest_force_ev_per_angstrom": 0.03, "relaxed_positions_of_atoms_that_moved_over_0.15_angstrom": {"O1": [7.47, 2.86, 3.24], "O5": [8.93, 4.94, 4.21], "O9": [0.31, 5.78, 3.16], "O25": [9.07, 7.54, 5.73], "O27": [-0.13, 4.73, 0.95], "O42": [10.18, 1.98, -0.12], "O55": [0.11, 8.35, 3.0], "O59": [9.15, 0.42, 3.97], "Sc92": [8.68, 1.41, 2.32], "Sc98": [9.01, 4.58, 2.23], "C106": [11.35, 5.89, 4.23]}}, {"charge": "−3", "unpaired_electrons": 1, "carriers": "on or beside the defect", "formation_energy_in_r2scan_ev": 15.5, "correction_included_in_hse06_ev": 0.33, "bonds_of_the_added_C": "Sc at 2.06, Sc at 2.14, Sc at 2.17, Sc at 2.30 Å", "atoms_with_most_spin": [{"atom": "C106", "spin": 0.69}, {"atom": "Sc80", "spin": 0.12, "from_the_added_atom_angstrom": 2.1, "bonds": "O at 1.97, O at 2.03, O at 2.06, C at 2.06, O at 2.21 Å"}], "unpaired_electrons_tried_in_either_method": [1], "starts": {"HSE06": 2, "r²SCAN": 35}, "largest_force_ev_per_angstrom": 0.021, "relaxed_positions_of_atoms_that_moved_over_0.15_angstrom": {"O1": [7.3, 2.79, 3.41], "O3": [-0.69, 2.89, 2.81], "O5": [9.03, 5.03, 4.06], "O6": [10.77, 7.41, -0.82], "O7": [1.83, 3.59, 3.14], "O8": [6.08, 0.39, 4.59], "O9": [-1.16, 7.1, 2.21], "O10": [5.94, 0.51, 7.53], "O13": [8.27, 7.67, 7.99], "O15": [3.76, 5.85, 4.05], "O16": [9.18, 2.8, 5.68], "O20": [4.38, 3.3, 3.6], "O21": [0.46, -0.55, 5.9], "O24": [3.02, 9.05, 2.05], "O25": [8.99, 7.84, 5.49], "O26": [5.13, 6.63, 10.23], "O28": [3.49, 2.88, 5.85], "O30": [2.38, 8.03, 5.61], "O31": [6.23, 8.4, 6.25], "O32": [7.12, 6.12, 1.96], "O33": [9.2, 9.96, 1.57], "O34": [9.33, -0.61, 9.42], "O35": [10.38, 4.47, 9.13], "O36": [2.28, 6.59, 1.65], "O37": [7.18, 8.25, 3.63], "O38": [5.67, 8.87, 1.5], "O39": [4.72, 6.12, 1.62], "O42": [10.21, 2.04, -0.23], "O46": [8.43, 10.42, 6.6], "O53": [5.09, 3.54, 0.94], "O54": [4.48, 8.2, 4.18], "O55": [0.65, 8.62, 3.4], "O56": [0.4, 7.27, 7.77], "O58": [7.79, 7.86, 10.75], "O59": [9.0, 0.3, 4.23], "O62": [6.32, 5.62, 4.92], "Sc65": [7.29, 9.68, 4.98], "Sc67": [1.63, 8.31, 9.29], "Sc68": [9.73, 9.15, -0.22], "Sc69": [0.22, 3.91, 4.49], "Sc71": [6.17, 5.4, 0.37], "Sc75": [2.37, 7.59, 3.52], "Sc76": [7.65, 0.24, 8.56], "Sc78": [4.51, -0.24, 8.76], "Sc79": [3.29, 4.81, 2.34], "Sc80": [9.99, 7.01, 3.89], "Sc81": [7.83, 8.1, 1.76], "Sc84": [4.98, 1.4, 6.08], "Sc87": [4.53, 9.9, 3.22], "Sc88": [5.68, 6.77, 3.34], "Sc89": [10.0, 0.98, 5.92], "Sc91": [5.63, 2.35, 2.47], "Sc92": [8.52, 1.36, 2.56], "Sc95": [9.4, 6.22, 8.81], "Sc98": [8.84, 4.98, 2.06], "Sc101": [6.32, 2.34, 10.6], "Sc103": [7.44, 6.82, 6.27], "Sc104": [6.6, 7.58, 9.21], "Sc105": [0.05, 10.38, 3.36], "C106": [11.6, 5.75, 4.14]}}, {"charge": "−4", "unpaired_electrons": 0, "carriers": "on or beside the defect", "lowest_of_the_charges_tried_at_fermi_levels": "above 4.44 eV", "formation_energy_in_r2scan_ev": 18.73, "correction_included_in_hse06_ev": 0.8, "bonds_of_the_added_C": "Sc at 2.11, Sc at 2.11, Sc at 2.14, Sc at 2.25, Sc at 2.52 Å", "unpaired_electrons_tried_in_either_method": [0], "starts": {"HSE06": 1, "r²SCAN": 21}, "largest_force_ev_per_angstrom": 0.035, "relaxed_positions_of_atoms_that_moved_over_0.15_angstrom": {"O1": [7.27, 2.82, 3.39], "O3": [-0.73, 2.87, 2.78], "O6": [10.76, 7.41, -0.85], "O7": [1.76, 3.47, 3.13], "O8": [6.09, 0.43, 4.58], "O9": [-1.18, 7.06, 2.18], "O10": [5.94, 0.48, 7.51], "O13": [8.28, 7.68, 7.99], "O15": [3.94, 5.94, 4.17], "O20": [4.32, 3.33, 3.63], "O21": [0.46, -0.57, 5.89], "O24": [3.03, 9.08, 2.06], "O25": [9.04, 7.75, 5.48], "O26": [5.13, 6.62, 10.26], "O28": [3.5, 2.88, 5.88], "O30": [2.37, 8.06, 5.61], "O31": [6.23, 8.38, 6.25], "O32": [7.07, 6.11, 1.97], "O33": [9.17, 9.94, 1.57], "O34": [9.31, -0.59, 9.45], "O35": [10.4, 4.46, 9.11], "O36": [2.19, 6.72, 1.61], "O37": [7.18, 8.28, 3.63], "O38": [5.67, 8.88, 1.5], "O39": [4.61, 6.09, 1.69], "O42": [10.19, 2.06, -0.27], "O46": [8.44, 10.38, 6.6], "O51": [6.15, 9.6, 9.35], "O53": [5.14, 3.51, 0.9], "O54": [4.5, 8.27, 4.19], "O55": [0.6, 8.61, 3.39], "O56": [0.42, 7.26, 7.73], "O58": [7.78, 7.86, 10.76], "O59": [8.98, 0.3, 4.24], "Sc65": [7.25, 9.7, 4.99], "Sc67": [1.62, 8.3, 9.26], "Sc68": [9.73, 9.13, -0.23], "Sc71": [6.06, 5.37, 0.44], "Sc75": [2.35, 7.7, 3.57], "Sc76": [7.66, 0.22, 8.56], "Sc77": [1.57, 6.24, 6.28], "Sc78": [4.51, -0.26, 8.76], "Sc79": [2.9, 5.04, 2.64], "Sc80": [10.01, 6.92, 3.85], "Sc81": [7.82, 8.08, 1.76], "Sc84": [4.98, 1.4, 6.09], "Sc85": [3.86, 7.69, 0.66], "Sc87": [4.55, 9.93, 3.2], "Sc88": [5.66, 6.77, 3.36], "Sc89": [10.0, 0.97, 5.92], "Sc91": [5.57, 2.4, 2.48], "Sc92": [8.47, 1.37, 2.57], "Sc94": [0.88, 2.84, 1.4], "Sc95": [9.44, 6.21, 8.74], "Sc98": [8.8, 4.94, 2.04], "Sc101": [6.31, 2.32, 10.59], "Sc103": [7.46, 6.81, 6.27], "Sc104": [6.62, 7.54, 9.22], "Sc105": [0.0, 10.37, 3.34], "C106": [11.75, 5.73, 4.03]}}]}